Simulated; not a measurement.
{"formula": "SrAgGa2Si", "space_group": "Imm2", "property": "Bader charges", "method": {"name": "r²SCAN, with Bader's analysis of the density", "program": "our DFT code", "known_error": "In our tests on over 100 crystals, our DFT code's and VASP's mean charges of an element differed by 0.01 e in the median, and by about 0.3 e at most, in perchlorates, where our DFT code's match a calculation with all the electrons."}, "notes": ["Sites are numbered by element in the order of the structure's list, and are given only where an element's atoms differ by 0.05 e or more.", "A Bader charge is not an oxidation state: in a salt it's usually smaller, and in an alloy it also counts how the atoms share the space.", "Our own script averages the atoms' charges, and gives any maximum of the density on a bond between two like atoms of a non-metal or metalloid to those atoms.", "Electrons between the atoms, as in an electride, count as an atom's unless the density has a maximum there."], "structure": {"cell": {"a": 4.286, "b": 4.421, "c": 10.811}, "sites": [["Sr", "2a", 0, 0, 0], ["Ag", "2b", 0, 0.5, 0.256], ["Ga", "2a", 0, 0, 0.613], ["Ga", "2b", 0, 0.5, 0.748], ["Si", "2a", 0, 0, 0.3847]], "relaxed_in": "r²SCAN", "starting_structure": "a calculated one from the Alexandria database"}, "values": {"mean_charges_e": {"Sr": 1.37, "Ag": -0.46, "Ga": -0.15, "Si": -0.61}, "charges_of_unlike_sites_e": {"Ga1": -0.27, "Ga2": -0.03}, "mean_basin_volumes_Å3": {"Sr": 18.7, "Ag": 21.8, "Ga": 19.7, "Si": 22.5}}, "ground_state": {"method": "r²SCAN", "program": "our DFT code", "energy_above_hull_meV_per_atom": 22, "magnetic_order": "none"}, "run_times": {"this_property": ["Our DFT code, r²SCAN single point with Bader charges (5 atoms, 864 k-points): 26 s on 4 vCPUs (AMD EPYC)."]}}